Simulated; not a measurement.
{"step": "Ti(NH)F2* → TiNF2* + H*", "face": "TiN(100)", "about": "Part of a network of reactions for the thermal atomic layer deposition of TiN on itself. The slab was cut from the crystal at rev-vdW-DF2's lattice (a = 4.230 Å), and is 6.4 Å thick, with its lowest 50% of atoms held and N and Ti outermost. In rev-vdW-DF2 it had the lowest surface energy of 6 endings with the film's own formula, of 6 low-index faces that aren't polar, each in its smallest cell. In rev-vdW-DF2's tests of this slab with Cl, CO and an adatom, a finer k-mesh than the energies' moved an energy of adsorption by up to 0.03 eV (1.4%), a wider cell (where the site was the same) by 0.010 eV (0.5%), and more held layers by 0.12 eV (6.2%), where the percentages are of those energies' mean size. Its low work function can bring the program's warning of density in the vacuum, but 7.5 Å more vacuum moved the energies of NH₃, NH₂ and Br by under 0.001 eV (0.1% of their binding). Vibrations are taken on a rigid slab, so by the reduced mass the stretch of a bond to one of its N, other than H's, can be a quarter or more too low.", "method": "Plane-wave PAW DFT in our DFT code. rev-vdW-DF2 made the structures and vibrations, from starts that learned potentials proposed, and r²SCAN+rVV10, optB88-vdW and RPBE are single points on those structures. optB88-vdW is close kin to rev-vdW-DF2, so their agreement shows little, and RPBE has no dispersion, so it binds large fragments too weakly. A star marks what is adsorbed. Each fragment is alone in its cell on a clean face, where a film that grows is crowded and rough. Energies are electronic, with no zero-point energy unless they say so. The slab is Ti48N48, with its lowest 48 atoms held, in a cell of 1.07 nm² by 22.5 Å, with a dipole correction. Its k-mesh is 2×2 shifted for structures and 3×3 for energies, which are extrapolated from a Gaussian smearing of 0.2 eV. Each energy had a search for lower electronic states. rev-vdW-DF2's also tested for a magnet, and the other methods have spin only where it found one. Wavenumbers are with the slab held still, so by the reduced mass the stretch of a bond to one of its atoms is too low, by up to about half where that atom is much the lighter. Reactants and products are each at their lowest found, and apart, from runs that aren't among those timed here. Atoms count as bonded within 1.22 times the sum of their covalent radii plus 0.1 Å, and hollows of different stacking aren't told apart.", "search": "The learned potential PET-MAD began 18 scans and 40 guesses with the bonds half made, and refined the lowest, which it also tried at 24 other places. Another learned potential climbed from 32 copies of the lowest tops. DFT tried 3 of the lowest paths, and a lower one may exist. Moves between sites and conformers are taken to be faster than the step. One calculator jumped between all these structures, which is the likely cause of any warning on its trajectory's energy.", "known_errors": ["Against 15 barriers of small molecules on Ru, Rh, Ir and NiAl, derived from measurements (three are those of functionals that match molecular beams, one of them RPBE), the mean absolute error was 0.41 eV (46% of the mean size) in rev-vdW-DF2, 0.50 (55%) in r²SCAN+rVV10, 0.35 (39%) in optB88-vdW and 0.16 (18%) in RPBE. On average rev-vdW-DF2 put the 7 from the gas 0.56 eV (77%) too low, the 5 splittings on the surface 0.29 eV (31%) too low and the 3 recombinations 0.28 eV (22%) too high. In rev-vdW-DF2, 29 differences between them of over 0.2 eV (0.87 on average) were 58% off, and 86% had the right sign. So rev-vdW-DF2 missed our pass mark (0.2 eV and 25%, with differences under 50% off and 85% right in sign). RPBE met it. Trends between faces are barely tested. No measured case had a halogen, a precursor or a large ligand, or was on Mo or a silicide.", "In all 26 whole reactions that were checked against tabulated enthalpies (of metal halides, carbonyls and RuO₄), all four methods put the way from the gaseous precursor to the film too far uphill, by a mean 1.6 to 1.9 eV a molecule (47% to 57% of the mean size). Their spread doesn't show this error, and how it's shared among the steps is unknown.", "A random 162 steps were searched again on PET-MAD alone, about three times as hard and from another seed. In rev-vdW-DF2 its top was over 0.1 eV lower (about 14% of a typical barrier) in 24, and that much higher in 11. Only 10 of the lower ones were converged saddles that lead to the products, and those were at most 0.5 eV lower.", "As a test of the program alone, VASP made r²SCAN+rVV10 single points on the same structures for 1099 steps of smaller fragments without spin. Its barriers differed from our DFT code's by a mean 0.004 eV (0.6% of their mean size), and by at most 0.03."], "outcome": "The top is a saddle that was converged on DFT's forces, with a negative curvature along its mode. DFT relaxations from its two sides gave the structures before and after it. Those could stop at 0.05 eV/Å, so either may be a shelf and no true minimum.", "top_above_the_reactants_eV": {"rev-vdW-DF2": 1.19, "r²SCAN+rVV10": 1.16, "optB88-vdW": 1.24, "RPBE": 1.44, "range": "0.28 eV, 22% of their mean size (0.08 eV without RPBE)"}, "reaction_energy_eV": {"rev-vdW-DF2": 0.72, "r²SCAN+rVV10": 0.5, "optB88-vdW": 0.61, "RPBE": 0.84, "range": "0.34 eV, 51% of their mean size (0.22 eV without RPBE)", "signs": "agree"}, "rates": {"about": "By transition-state theory, at kT/h over the highest in free energy of the top and the two sides, with no tunnelling, diffusion or count of equivalent paths. Where two fragments meet, a constant is per site, and is to be multiplied by both coverages. The adsorbate's atoms vibrate harmonically on a rigid slab, with imaginary modes and those under 50 cm⁻¹ raised to that, which understates the entropy of what is loosely bound.", "°C": [200, 300, 400], "forward": {"rev-vdW-DF2_zero_point_change_to_the_top_eV": -0.1, "rev-vdW-DF2_prefactor_over_the_top_at_300_°C_per_s": "7.5e+11", "log10_rate_constant_per_s": {"rev-vdW-DF2": [0.3, 2.3, 3.7], "r²SCAN+rVV10": [0.5, 2.5, 3.9], "optB88-vdW": [-0.2, 1.9, 3.3], "RPBE": [-2.4, 0.1, 1.8], "range": [2.9, 2.4, 2.1], "range_without_RPBE": [0.7, 0.6, 0.6]}}, "backward": {"rev-vdW-DF2_zero_point_change_to_the_top_eV": 0.0, "rev-vdW-DF2_prefactor_over_the_top_at_300_°C_per_s": "5.9e+12", "log10_rate_constant_per_s": {"rev-vdW-DF2": [7.8, 8.7, 9.3], "r²SCAN+rVV10": [5.7, 7.0, 7.8], "optB88-vdW": [6.1, 7.2, 8.1], "RPBE": [6.5, 7.6, 8.4], "range": [2.1, 1.7, 1.5], "range_without_RPBE": [2.1, 1.7, 1.5]}}}, "in_rev-vdW-DF2": {"apart": {"Ti(NH)F2*": "Ti to 1 N and 4 Ti; F to 1 Ti; N to 1 Ti", "TiNF2*": "Ti to 1 N and 4 Ti; F to 1 Ti (×2); N to 1 Ti", "H*": "H to 1 Ti"}, "along_the_path": {"before": {"eV_against_the_top_on_the_structures_mesh": -1.09, "parting_N4–H5_Å": 1.02, "bonded": "Ti to 1 N and 4 Ti; F to 1 Ti (×2); N to 1 Ti"}, "top": {"eV_against_the_top_on_the_structures_mesh": 0.0, "parting_N4–H5_Å": 1.37, "bonded": "Ti to 1 N and 4 Ti; F to 1 Ti (×2); N to 1 Ti; H to 1 N and 1 Ti"}, "after": {"eV_against_the_top_on_the_structures_mesh": -0.3, "parting_N4–H5_Å": 2.06, "bonded": "Ti to 1 N and 4 Ti; F to 1 Ti (×2); N to 1 Ti; H to 1 N"}}, "at_the_top": {"bonds_to_the_slab_Å": {"Ti1–N(s)": [1.95], "Ti1–Ti(s)": [2.8, 2.98, 3.05, 3.28], "F2–Ti(s)": [2.22], "F3–Ti(s)": [2.21], "N4–Ti(s)": [2.01], "H5–N(s)": [1.29], "H5–Ti(s)": [2.05]}, "own_bonds_Å": {"Ti1–F2": 1.93, "Ti1–F3": 1.94, "Ti1–N4": 1.75}, "bader_charge_e": -0.47, "bader_charges_e": {"Ti1": 1.86, "F2": -0.75, "F3": -0.76, "N4": -1.24, "H5": 0.42}, "work_function_eV": {"clean": 3.17, "with_it": 3.68}, "d_band_centre_of_the_bonded_atoms_when_clean_eV": 0.79, "largest_move_of_a_slab_atom_Å": 0.24, "wavenumbers_cm-1": "1421i 115 143 175 187 218 237 310 376 465 521 546 821 1006 1353", "structure_Å": "Ti1 0.00 0.00 1.97; F2 1.90 -0.25 2.12; F3 -1.80 -0.72 2.14; N4 -0.05 1.75 1.91; H5 1.05 2.08 1.17; Ti(s) -0.60 1.88 -0.02; Ti(s) 2.18 0.06 -0.06; Ti(s) -2.16 -0.75 -0.04; Ti(s) 0.41 -2.45 -0.17; N(s) -0.01 -0.30 0.04; N(s) 1.70 2.23 0.06"}}, "run_times": ["a search for a fragment's poses with the learned potential PET-MAD (101 atoms): 326 s on 16 vCPUs (AMD EPYC).", "a search for a step's saddles with the learned potential PET-MAD (101 atoms): 431 s on 16 vCPUs (AMD EPYC).", "rev-vdW-DF2 search for a saddle and its ends in our DFT code, with the learned potential PET-MAD choosing the steps (101 atoms): 2,095 s on 16 vCPUs (Intel Xeon).", "rev-vdW-DF2 relaxation of a slab in our DFT code (96 atoms): 72 s on 16 vCPUs (Intel Xeon).", "rev-vdW-DF2 single point on a slab in our DFT code, with a search for lower electronic states, 3 runs (96 to 101 atoms): 50 to 546 s each on 16 vCPUs (AMD EPYC, Intel Xeon).", "r²SCAN+rVV10 single point on a slab in our DFT code, with a search for lower electronic states, 2 runs (96 to 101 atoms): 131 to 181 s each on 16 vCPUs (AMD EPYC).", "optB88-vdW single point on a slab in our DFT code, with a search for lower electronic states, 2 runs (96 to 101 atoms): 105 to 140 s each on 16 vCPUs (Intel Xeon).", "RPBE single point on a slab in our DFT code, with a search for lower electronic states, 2 runs (96 to 101 atoms): 47 to 68 s each on 16 vCPUs (Intel Xeon).", "searches for saddles and their ends with a learned potential, and not DFT (101 atoms): 14 s on one shared H100.", "rev-vdW-DF2 force constants of an adsorbate by finite differences in our DFT code (101 atoms): 509 s on 16 vCPUs (AMD EPYC)."]}